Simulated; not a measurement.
{"formula": "AlN", "space_group": "P6_3mc", "property": "point defect", "of": {"defect": "P on N's site", "site": ["N", "2a", 0, 0, 0.3105]}, "method": {"name": "r²SCAN supercell at one k-point, searched from several starting structures in PBEsol, corrected for its size, and set against HSE06's band edges", "program": "VASP 6.6.1, with our DFT code for the band edges and the permittivity, and pydefect 0.10.1 for the correction", "known_error": "This sort of defect wasn't checked systematically, but donors' levels deeper than 0.1 eV were 0.4 eV from measured ones on average, and anion vacancies' 0.6 eV; formation energies were 0.5 eV off for Schottky and Frenkel pairs, nearly all in halides, and a like calculation of neutral oxygen vacancies was 0.8 eV off."}, "notes": ["Aligned by the mean electrostatic potential, HSE06's valence-band top lies 0.67 eV below r²SCAN's, and its conduction-band bottom 0.02 eV below r²SCAN's, whose gap is 4.66 eV with the supercell's settings. Unless it is said below, a deep level stays put while those edges move, so its depth changes by that edge's shift.", "N₂ is taken as no richer than at 1000 K and 1 bar, and all else is at 0 K.", "The remaining notes are on the crystal's structure and ground state.", "A crystal with this formula and space group has been made, but this one began from another, predicted structure, and needn't have the same arrangement of atoms.", "The gap in r²SCAN is typically 20 to 30% too narrow, by our tests."], "caution": "Some of these results are doubtful; see the notes after them.", "structure": {"cell": {"a": 3.097, "c": 10.034}, "sites": [["Al", "2a", 0, 0, 0], ["Al", "2b", "1/3", "2/3", 0.2489], ["N", "2a", 0, 0, 0.3105], ["N", "2b", "1/3", "2/3", 0.0605]], "relaxed_in": "r²SCAN", "starting_structure": "a calculated one from the Open Quantum Materials Database"}, "values": {"host_band_gap_eV": 5.31, "stable_charges": [3, 2, 1, 0], "transition_levels": [{"charges": "+3/+2", "above_valence_band_eV": 0.13, "below_conduction_band_eV": 5.18}, {"charges": "+2/+1", "above_valence_band_eV": 0.51, "below_conduction_band_eV": 4.79}, {"charges": "+1/0", "above_valence_band_eV": 1.18, "below_conduction_band_eV": 4.13}], "formation_energy_with_fermi_level_at_valence_band_top_eV": {"+4": 1.14, "+3": 0.89, "+2": 1.02, "+1": 1.53, "0": 2.71, "-1": 8.39}, "formation_energy_with_fermi_level_in_mid_gap_eV": 2.71, "growth_for_these_energies": {"favours_the_defect": "most", "chemical_potentials_from_elements_at_0_K_eV": {"P": 0.0, "N": -1.75}, "in_equilibrium_with": ["solid AlP from the Materials Project"]}, "unpaired_electrons": {"+3": 1, "+2": 2, "+1": 1, "0": 0}, "capture_of_a_carrier": {"charge_before": 1, "captures": "electron", "zero_phonon_line_eV": 4.13, "relaxation_energy_eV": 0.65, "mean_phonon_energy_meV": 78, "huang_rhys_factor": 8.3, "classical_barrier_to_nonradiative_capture_eV": 4.66, "emission_peak_if_radiative_eV": 3.48, "emission_width_at_300_K_eV": 0.56}}, "ground_state": {"method": "r²SCAN", "program": "our DFT code", "energy_above_hull_meV_per_atom": 13, "magnetic_order": "none"}, "notes_on_the_results": {"notes": ["Charges from +4 to −2 were calculated, in a supercell of 96 atoms whose images lie 10.0 Å apart. There, at one mean-value k-point, away from Γ, VASP relaxed 27 defect structures with PBEsol, and then, with r²SCAN, the best at each charge that the defect held. A relaxation stops, often at its first step in the second functional, once it is predicted to gain under 4 meV more in the first or 8 meV in the second, and that gain is counted. One that runs out of steps may have up to 50 meV left. The size correction (after Kumagai and Oba) uses a static permittivity of 7.9 to 8.5 by axis. Of two sites it is on the one that is lowest at a charge of 0, by 0.14 eV in PBEsol. Its other charges were started only there, and on another site its levels may differ.", "No negative state was found to be stable in the gap (though the crossing (0/−1) lies only 0.37 eV inside the conduction band).", "At a charge of 0, it has 4 Al at 2.19 Å, where N had 4 Al at 1.89 Å. At a charge of +1, with one unpaired electron and 41% of the atoms' spin on one P, it has 4 Al at 2.20 to 2.34 Å, where N had 4 Al at 1.89 Å. At a charge of +2, with two unpaired electrons and 38% of the atoms' spin on one P, it has 4 Al at 2.24 to 2.36 Å, where N had 4 Al at 1.89 Å. At a charge of +3, with one unpaired electron and 47% of the atoms' spin on one P, it has 1 N at 1.87 Å and 1 Al at 2.28 Å, where N had 4 Al at 1.89 Å (of which 3 Al are now 2.30 to 2.85 Å away), and lies 0.8 Å off the site, and one Al atom has moved 0.9 Å away from the defect's site.", "At a charge of +4 it or the atoms near it can rearrange, but the best such structure that was found misses being stable by 0.25 eV where it comes nearest: it has 2 N at 1.90 Å and 1 Al at 2.19 Å, where N had 4 Al at 1.89 Å (of which 3 Al are now 2.32 to 2.93 Å away), and lies 1.2 Å off the site, and one Al atom has moved 1.1 Å away from the defect's site.", "At a charge of +1 the defect can capture an electron from the conduction-band bottom, which frees 4.13 eV. The atoms then move, by 1.0 amu^½ Å in mass-weighted distance, and give 0.65 eV to phonons, so the emission peaks at 3.48 eV. Of that relaxation, 0.21 eV is the correction for the cell's size, mostly for the ions' polarisation beyond it. The motion and its forces are only those within the cell. By the forces that set off that motion, the phonons' mean energy is 78 meV, and so the Huang–Rhys factor is 8.3. That makes the band 0.53 eV wide at half its height in the cold, and 0.56 eV at 300 K. The two states' parabolas cross 4.7 eV up, which is the classical barrier to capture without light. Any error in HSE06's gap passes into these energies. Stiff modes rule the phonons' mean energy, so the Huang–Rhys factor is a lower bound. In our tests in GaN, this method's emission peaks were 0.15 to 0.9 eV too low.", "That near the valence-band top, and at so high a charge, (+3/+2) may not lie in the gap at all, given the error of the correction for the cell's size.", "With the Fermi level at the valence-band top, the formation energy is 14.52 eV at a charge of −2. By these runs that charge is never stable, and in a larger cell the defect may not keep it.", "At a charge of −1, where it isn't stable, the last carriers may be the band's own, which only so small a cell holds near the defect. The size correction reaches 4.0 eV, so the energy at a charge of +4 and +3 is less sure. The level (+3/+2) lies inside r²SCAN's own valence band, and would leave the gap if it moved with that edge to HSE06's. The level (+2/+1) lies inside r²SCAN's own valence band, and would leave the gap if it moved with that edge to HSE06's. Each charge's spin was chosen at a k-point that splits degenerate levels, and in PBEsol unless another came close there, so a higher one may be the true one. An electron that might trap itself beside it wasn't sought. Only the nearest neighbours are listed, so longer bonds may be left out. HSE06 often makes so wide a gap too narrow, by a few tenths of an eV or, in the widest, by over 2 eV, so levels may lie further from one edge or both than is given, and one just inside the true gap may be missed. The edges' error also passes into the formation energies of charged states, and of those with a shallow or localised carrier.", "The remaining notes are on the crystal's structure and ground state.", "The crystal lies 13 meV per atom above another structure of this formula, a measured one (COD 9008860) in space group P6_3mc too but with its atoms arranged differently."]}, "run_times": {"this_property": ["Our DFT code, r²SCAN single point (8 atoms, 192 k-points): 7 s on 4 vCPUs (AMD EPYC).", "Our DFT code, HSE06 single point (8 atoms, 72 k-points): 8 s on 16 vCPUs (AMD EPYC).", "Our DFT code, r²SCAN single point with band energies (8 atoms, 300 k-points, bands at 4 k-points): 7 s on 4 vCPUs (AMD EPYC).", "Our DFT code, r²SCAN DFPT Γ-point phonons, permittivity and Born charges with their ground state (8 atoms, 192 k-points, further k-points of its own for the field's response): 11 s on 16 vCPUs (AMD EPYC).", "pydefect, finite-size charge corrections, 31 runs: 2 to 3 s each on 4 vCPUs (AMD EPYC), summing to 71 s.", "Its runs, timed or not, include those on the perfect crystal, and any on an element, but not those behind its hull of competing phases."]}}